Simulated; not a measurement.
{"formula": "SbPO4", "space_group": "P2_1/m", "property": "point defect", "of": {"defect": "O vacancy", "site": ["O", "4f", 0.1758, 0.5698, 0.2301]}, "method": {"name": "HSE06 supercell at one k-point, with the atoms held where r²SCAN+rVV10 left them after a search in PBEsol, and corrected for its size", "program": "VASP 6.6.1, with our DFT code for the band gap and the permittivities, and pydefect 0.10.1 for the correction", "known_error": "Seven anion vacancies' levels were 0.5 eV from measured ones on average."}, "notes": ["Only the nearest neighbours are listed, so longer bonds may be left out.", "The remaining notes are on the crystal's structure and ground state.", "The gap in r²SCAN+rVV10 is typically 20 to 30% too narrow, by our tests."], "caution": "Some of these results are doubtful; see the notes after them.", "values": {"host_band_gap_eV": 5.46, "stable_charges": [2, 0], "further_charges_may_be_stable": true, "transition_levels": [{"charges": "+2/0", "above_valence_band_eV": 2.38, "below_conduction_band_eV": 3.08}]}, "structure": {"cell": {"a": 4.728, "b": 6.761, "c": 5.069, "beta": 94.91}, "sites": [["Sb", "2e", 0.2044, 0.25, 0.1733], ["P", "2e", 0.7227, 0.25, 0.6083], ["O", "2e", 0.3948, 0.25, 0.5523], ["O", "2e", 0.8277, 0.25, 0.3251], ["O", "4f", 0.1758, 0.5698, 0.2301]], "relaxed_in": "r²SCAN+rVV10", "starting_structure": "a calculated one from the Materials Project"}, "ground_state": {"method": "r²SCAN+rVV10", "program": "our DFT code", "energy_above_hull_meV_per_atom": 0, "magnetic_order": "none"}, "notes_on_the_results": {"notes": ["Charges from +2 to 0 were calculated, in a supercell of 48 atoms whose images lie 9.5 Å apart. There, at one mean-value k-point, away from Γ, VASP relaxed eight defect structures with PBEsol, and then, with r²SCAN+rVV10, the best at each charge that the defect held. A relaxation stops, often at its first step in the second functional, once it is predicted to gain under 4 meV more in the first or 8 meV in the second, and that gain is counted. One that runs out of steps may have up to 50 meV left. The size correction (after Kumagai and Oba) uses a static permittivity of 6 to 33 by axis. Of three sites it is on the one that is lowest at a charge of +2, by 0.46 and 1.93 eV in PBEsol. Its other charges were started only there, and on another site its levels may differ.", "VASP then ran HSE06 on three of the defect's structures and on the perfect cell, with the atoms held. Those are the states that were stable in r²SCAN or might become so, and the hybrid hasn't tested any other charge. The valence-band top is the perfect cell's highest level, moved by r²SCAN's step from its k-point to the true top, and the gap of 5.5 eV is HSE06's by our DFT code. These values leave out spin–orbit coupling, which narrows the ground state's gap by 0.03 eV.", "As the Fermi level rises through the gap, the defect's charge goes from +2 to 0. (+2/0) lies 2.38 eV above the valence-band top and 3.08 eV below the conduction-band bottom. It takes more than one electron at once (negative U), and there the charge +1 lies 0.64 eV higher. No negative state was found to be stable in the gap.", "Counting from the valence-band top, the study from r²SCAN+rVV10's energies, in the same gap, has (+2/0) at 2.27 eV.", "At a charge of +2, one P atom nearby moves 1.1 Å away from the site, and then has 4 O at 1.50 to 1.65 Å. At a charge of 0, its nearest P (at first 1.52 Å away) moves about 0.2 Å inwards.", "No run was made at a negative charge, since the search stops where PBEsol shows no level of the defect's own for more electrons, so such a state isn't ruled out.", "HSE06 often makes so wide a gap too narrow, by a few tenths of an eV or, in the widest, by over 2 eV, so levels may lie further from one edge or both than is given, and one just inside the true gap may be missed."]}, "run_times": {"this_property": ["Our DFT code, r²SCAN single point, 2 runs (12 atoms): 7 s (60 k-points) and 16 s (240 k-points) on 4 vCPUs (AMD EPYC).", "Our DFT code, r²SCAN single point with band energies (12 atoms, 60 k-points, bands at 128 k-points): 8 s on 16 vCPUs (AMD EPYC).", "Our DFT code, r²SCAN single point with band energies, 2 runs (12 atoms): 8 s (108 k-points, bands at 4 k-points) and 10 s (60 k-points, bands at 29 k-points) on 4 vCPUs (AMD EPYC).", "Our DFT code, HSE06 single point with band energies (12 atoms, 45 k-points, bands at 6 k-points): 54 s on 16 vCPUs (AMD EPYC).", "Our DFT code, r²SCAN DFPT Γ-point phonons, permittivity and Born charges with their ground state (12 atoms, 60 k-points, further k-points of its own for the field's response): 22 s on 16 vCPUs (AMD EPYC).", "pydefect, finite-size charge corrections, 10 runs: 2 to 3 s each on 4 vCPUs (AMD EPYC), summing to 23 s.", "Its runs, timed or not, include those on the perfect crystal, and the semilocal search for the defect's structures."]}}